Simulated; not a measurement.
{"formula": "Yb(IO3)3", "space_group": "P2_1/c", "property": "Bader charges", "method": {"name": "r²SCAN, with Bader's analysis of the density", "program": "our DFT code", "known_error": "In our tests on over 100 crystals, our DFT code's and VASP's mean charges of an element differed by 0.01 e in the median, and by about 0.3 e at most, in perchlorates, where our DFT code's match a calculation with all the electrons."}, "notes": ["Sites are numbered by element in the order of the structure's list, and are given only where an element's atoms differ by 0.05 e or more.", "A Bader charge is not an oxidation state: in a salt it's usually smaller, and in an alloy it also counts how the atoms share the space.", "Our own script averages the atoms' charges, and gives any maximum of the density on a bond between two like atoms of a non-metal or metalloid to those atoms.", "The values leave out spin–orbit coupling.", "The remaining notes are on the crystal's structure and ground state.", "r²SCAN binds trivalent Yb too weakly, by about 0.6 eV for each Yb atom beyond its usual error, and divalent YbCl₂ by 0.4, in our tests against measurement. It also puts Yb's filled 4f levels too high, which narrows the gap of a compound of divalent Yb or closes it.", "Beside the open 4f shell of trivalent Ce, Eu or Yb, the gap in r²SCAN usually opens at the 4f levels, and was 4 to 8 times too narrow in our tests on five oxides.", "With spin–orbit coupling a gap in r²SCAN is usually too narrow, so it needn't be nearer the real one than the gap without.", "r²SCAN can choose the wrong magnetic order, or give one to a crystal that really has none."], "caution": "The crystal's structure or ground state is in some doubt; see the notes after the results.", "values": {"mean_charges_e": {"Yb": 2.28, "I": 2.74, "O": -1.17}, "charges_of_unlike_sites_e": {"I1": 2.76, "I2": 2.76, "I3": 2.69, "O1": -1.18, "O2": -1.17, "O3": -1.19, "O4": -1.21, "O5": -1.13, "O6": -1.15, "O7": -1.13, "O8": -1.16, "O9": -1.19}, "mean_basin_volumes_Å3": {"Yb": 12.2, "I": 16.6, "O": 15.3}}, "structure": {"cell": {"a": 8.692, "b": 6.16, "c": 16.409, "beta": 114.77}, "sites": [["Yb", "4e", 0.1509, 0.2337, 0.1103], ["I", "4e", 0.0729, 0.2088, 0.3573], ["I", "4e", 0.3487, 0.6534, 0.5175], ["I", "4e", 0.414, 0.5862, 0.801], ["O", "4e", 0.0671, 0.0247, 0.6866], ["O", "4e", 0.1206, 0.1587, 0.4731], ["O", "4e", 0.0928, 0.5836, 0.6705], ["O", "4e", 0.1204, 0.6724, 0.4753], ["O", "4e", 0.3396, 0.5743, 0.8888], ["O", "4e", 0.3465, 0.1857, 0.258], ["O", "4e", 0.346, 0.0498, 0.9354], ["O", "4e", 0.3643, 0.0123, 0.6359], ["O", "4e", 0.3683, 0.0255, 0.1102]], "relaxed_in": "r²SCAN", "starting_structure": "a calculated one from the Materials Project"}, "ground_state": {"method": "r²SCAN", "program": "our DFT code", "energy_above_hull_meV_per_atom": 0, "magnetic_order": "antiferromagnetic", "kind_of_order_is_decided_in_this_method": false}, "notes_on_the_results": {"notes": ["The remaining notes are on the crystal's structure and ground state.", "The magnetic order is undecided, since the lowest states are too close to rank with confidence.", "The gap depends on the order: in r²SCAN and on the same k-points, another state, with a net moment of 0.5 μB per formula unit, has a gap that is 0.05 eV narrower.", "The ground state's band edges weren't searched for again with spin–orbit coupling, so its gap with that may be too wide."]}, "run_times": {"this_property": ["Our DFT code, r²SCAN single point with Bader charges (52 atoms, 48 k-points, spin-polarised): 14 min on 16 vCPUs (Intel Xeon)."]}}